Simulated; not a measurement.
{"formula": "Cs2MgSn3Se8", "space_group": "P2_12_12_1", "property": "electric field gradients and quadrupole couplings", "method": {"name": "r²SCAN+rVV10", "program": "dft", "known_error": "In our tests on 74 crystals, 83 quadrupole couplings of various elements lay typically 10% from the measured ones, and within 25% four times in five, though small ones can be far off."}, "notes": ["The gradients are for atoms at rest. Vzz is the tensor's principal value of largest size. A coupling is the size of eQVzz/h, for the isotope's tabulated quadrupole moment Q (Stone, IAEA, INDC(NDS)-0833, 2021). A site's number counts its element's sites in the structure's order.", "Spin–orbit coupling is left out, which can move the gradients at and beside Sn. In our tests it moved some heavy elements' by next to nothing, and Bi's in Bi₂Se₃ by over half.", "The remaining notes are on the crystal's structure and ground state.", "The gap in r²SCAN+rVV10 is typically 20 to 30% too narrow, by our tests."], "caution": "Some of these results are doubtful; see the notes after them.", "values": {"sites": {"Cs1": {"Vzz_1e21_V_per_m2": 6.0, "asymmetry": 0.28, "isotope": "133Cs", "quadrupole_coupling_size_MHz": 0.498, "highest_NQR_line_MHz": 0.106}, "Cs2": {"Vzz_1e21_V_per_m2": -6.04, "asymmetry": 0.49, "isotope": "133Cs", "quadrupole_coupling_size_MHz": 0.501, "highest_NQR_line_MHz": 0.105}, "Mg": {"Vzz_1e21_V_per_m2": 0.35, "asymmetry": 0.73, "Vzz_axis": "at 36° to its shortest bond (to Se)", "isotope": "25Mg", "quadrupole_coupling_size_MHz": 1.68, "highest_NQR_line_MHz": 0.466}, "Sn1": {"Vzz_1e21_V_per_m2": -8.48, "asymmetry": 0.82}, "Sn2": {"Vzz_1e21_V_per_m2": -7.81, "asymmetry": 0.44}, "Sn3": {"Vzz_1e21_V_per_m2": -9.71, "asymmetry": 0.85}, "Se1": {"Vzz_1e21_V_per_m2": -34.5, "asymmetry": 0.35}, "Se2": {"Vzz_1e21_V_per_m2": -34.6, "asymmetry": 0.33}, "Se3": {"Vzz_1e21_V_per_m2": 37.1, "asymmetry": 0.23}, "Se4": {"Vzz_1e21_V_per_m2": 36.1, "asymmetry": 0.25}, "Se5": {"Vzz_1e21_V_per_m2": 34.5, "asymmetry": 0.16}, "Se6": {"Vzz_1e21_V_per_m2": -31.5, "asymmetry": 0.42}, "Se7": {"Vzz_1e21_V_per_m2": 35.2, "asymmetry": 0.3}, "Se8": {"Vzz_1e21_V_per_m2": -34.9, "asymmetry": 0.37}}}, "structure": {"cell": {"a": 7.93, "b": 12.675, "c": 18.502}, "sites": [["Cs", "4a", 0.2426, 0.1835, 0.1545], ["Cs", "4a", 0.2483, 0.8753, 0.0524], ["Mg", "4a", 0.0171, 0.998, 0.3459], ["Sn", "4a", 0.0043, 0.4822, 0.6525], ["Sn", "4a", 0.232, 0.4289, 0.9848], ["Sn", "4a", 0.2392, 0.4443, 0.3209], ["Se", "4a", 0.0104, 0.1166, 0.9529], ["Se", "4a", 0.0144, 0.1114, 0.739], ["Se", "4a", 0.0268, 0.8791, 0.2329], ["Se", "4a", 0.035, 0.8737, 0.4564], ["Se", "4a", 0.2338, 0.6254, 0.1571], ["Se", "4a", 0.2379, 0.6258, 0.9519], ["Se", "4a", 0.2466, 0.8637, 0.85], ["Se", "4a", 0.2483, 0.6416, 0.3548]], "relaxed_in": "r²SCAN+rVV10", "starting_structure": "a measured one from the Crystallography Open Database"}, "ground_state": {"method": "r²SCAN+rVV10", "program": "dft", "energy_above_hull_meV_per_atom": 0, "magnetic_order": "none"}, "notes_on_the_results": {"notes": ["Where the asymmetry is near 1, Vzz's sign and axis say little."]}, "run_times": {"this_property": ["r²SCAN+rVV10 single point with electric field gradients (56 atoms, 24 k-points): 2.3 min on 16 vCPUs (Intel Xeon)."]}}